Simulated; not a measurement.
{"material": "amorphous SiO₂/largely crystalline HfO₂ with an oxide layer of 75% Dy and 25% Ta", "family": "dipole layers between amorphous silica and largely crystalline hafnia", "design": {"dopant": "Dy", "codopant": "Ta", "share": 25}, "added_cations_1e14_per_cm2": {"Dy": 5.44, "Ta": 1.81}, "method": "Learned potentials made this structure. NEP89 quenched the two films, and PET-MAD relaxed them, and then, with every mass set to 25 u, melted the middle of the stack at 5000 K, held it at 3200 K for 4.5 ps, cooled it to 1400 K in 9 ps and then to 100 K, and relaxed it. r²SCAN in our DFT code at 500 eV (PAW, Γ point, dipole correction) then relaxed it for up to 12 steps, towards 0.12 eV/Å. Atoms tagged 0 stayed where the potentials put them, and those tagged 2 moved as one body. The undoped stacks' and crystalline oxides' values were calculated beforehand in our DFT code, with the same PAW files. A threshold shift is the vacuum step of a blank, which is the same stack with a layer of HfO₂, less this stack's. The learned potential is poor for open 4f shells, so it melted Y in place of Dy, and only the DFT relaxation tells the two apart. There Dy is trivalent, with its 4f electrons held in the core, so their levels are left out of the gap.", "check_against_measurements": "This method missed its check: for six elements, differences between mean shifts were 0.32 V off, where 0.25 was allowed and predicting no change gives 0.44. That supports a large change's direction, and not its size. The other quantities are unchecked. Measured with Dy alone, in other stacks: about −0.25 V from a 1 nm cap, of which an unknown share reached the interface (Van Elshocht et al., Journal of Vacuum Science and Technology B 27, 209, 2009).", "limits": "There is no silicon channel, gate metal or fixed charge, and the layer was put at the interface by hand. The potentials have no explicit long-range electrostatics. PET-MAD's energies favour large dipoles more than r²SCAN's do, so it probably exaggerates differences between layers. The slab's free faces can set its gap. The melt's height is fixed by an assumed volume for each oxide, which the added thickness mostly repeats.", "note": "This is one small glass. Its step scatters from glass to glass by 0.6 to 1.2 V, depending on the layer, so only the mean of many is a prediction. A state's shares are as our DFT code divides it among the atoms, and another division would give other shares.", "caution": "Some of these results are doubtful; see the notes after them.", "zero_of_the_shifts": "The blank only adds HfO₂ to HfO₂, which should shift nothing, yet its vacuum step lies 0.26 ± 0.05 V from that of the stack with no layer, for an unknown cause. So the zero of these shifts is unsure by about that much, and those from the blank were mostly more negative than the measured ones.", "threshold_shift_of_all_cells_V": {"mean": -0.302, "standard_error": 0.072, "cells": 127, "mean_from_the_stack_with_no_layer": -0.039}, "r2SCAN": {"vacuum_step_hafnia_less_silica_eV": -1.423, "slab_gap_eV": 4.09, "highest_filled_state_shares": {"Si": 0.03, "O": 0.96, "Hf": 0.0, "Ta": 0.0, "Dy": 0.01}, "lowest_empty_state_shares": {"Si": 0.02, "O": 0.36, "Hf": 0.02, "Ta": 0.54, "Dy": 0.06}, "threshold_shift_V": -0.418, "largest_force_left_eV_per_angstrom": 0.134, "dopants": {"Dy": {"effective_coordination_number": 5.12, "oxygen_bond_angstrom": 2.264, "share_of_its_oxygens_on_Si": 0.56, "share_of_its_oxygens_on_Hf": 0.4}, "Ta": {"effective_coordination_number": 5.11, "oxygen_bond_angstrom": 1.944, "share_of_its_oxygens_on_Si": 0.45, "share_of_its_oxygens_on_Hf": 0.18}}, "Si_O_Si_bridges": 39, "oxygens_on_one_Si": 18, "O_O_bonds": 0}, "structure_from_the_learned_potentials": {"cell_angstrom": [10.5, 10.5, 29.0], "elements": "Si O O O O Si Si O O O Si O Si O O Si Si O Si Si O O O O O O O Si O O Si O O O O O O O Si O Si Si O O Si O Si O O O O Si O O O O Si O O O Si O O Si O O Si O O Si Si Si O O O O Hf O O Hf Hf O O O O O Hf O O O O O Hf O O O Hf O O O O O O Hf O O Hf Hf Hf O O O O O Hf O O Hf Hf Hf O O Hf O O Hf O O O O Hf Hf O O Hf O Hf O Hf Hf O Hf Hf O O O Ta Dy O O Dy Dy Ta O O O O O O Dy O O Dy Dy O O", "tags": "1111101001001000110101010100110100111100100110101001001000011110010110111121112112111211121211222122111121221212211111122222212121221122221222221111111111111111111111", "positions_angstrom": [[7.999, 5.214, 15.099], [9.799, 9.635, 11.908], [3.817, 4.961, 16.645], [1.841, 9.118, 12.464], [9.47, 5.701, 15.638], [1.683, 9.349, 5.773], [9.163, 6.99, 9.426], [3.358, 4.165, 8.369], [4.925, 0.256, 5.531], [8.772, 8.493, 9.961], [9.61, 0.079, 5.957], [5.833, 0.377, 7.997], [3.642, 2.319, 11.119], [0.012, 7.313, 8.649], [5.95, 8.423, 5.201], [5.747, 9.278, 8.267], [8.555, 2.17, 9.875], [4.658, 3.489, 11.459], [7.364, 8.308, 6.045], [3.829, 1.04, 13.622], [2.105, 6.207, 7.616], [1.438, 6.57, 12.241], [8.967, 1.576, 5.779], [10.132, 2.524, 10.237], [4.511, 8.769, 7.322], [5.391, 8.657, 9.742], [7.072, 8.589, 7.629], [4.584, 9.181, 5.728], [8.52, 0.55, 10.158], [3.934, 7.657, 11.889], [1.116, 0.447, 8.078], [3.684, 1.818, 9.58], [8.209, 4.13, 6.47], [3.106, 8.949, 5.05], [0.354, 1.461, 12.627], [6.147, 6.482, 11.065], [7.616, 3.119, 10.75], [5.3, 0.65, 14.167], [8.014, 2.541, 6.701], [8.266, 6.064, 8.37], [9.656, 9.915, 10.285], [0.682, 6.831, 7.245], [0.907, 7.991, 6.166], [2.101, 2.812, 11.268], [6.418, 10.184, 14.856], [1.533, 2.036, 8.063], [0.536, 2.699, 11.571], [8.243, 2.182, 8.273], [1.443, 5.242, 9.97], [2.145, 10.183, 7.085], [6.48, 2.259, 6.294], [2.551, 7.688, 12.747], [10.131, 0.107, 7.515], [10.202, 5.732, 6.589], [5.376, 9.208, 15.744], [7.892, 6.78, 5.876], [8.597, 5.654, 6.82], [3.987, 2.076, 7.103], [8.492, 9.428, 5.638], [9.612, 6.257, 10.862], [4.87, 9.391, 17.316], [3.838, 6.424, 9.604], [0.186, 4.217, 12.12], [5.31, 1.259, 6.735], [0.48, 10.253, 5.079], [6.778, 6.021, 15.945], [3.064, 2.584, 8.301], [0.648, 10.296, 9.608], [7.422, 0.542, 15.837], [2.675, 5.5, 8.936], [4.85, 7.303, 10.553], [0.586, 5.562, 11.308], [5.616, 2.769, 17.761], [3.601, 2.576, 14.058], [1.957, 9.282, 22.136], [9.121, 1.211, 17.668], [5.421, 1.167, 19.747], [3.73, 10.464, 20.257], [8.955, 9.282, 22.135], [1.806, 2.266, 19.97], [1.932, 9.487, 19.209], [3.707, 8.956, 23.949], [2.048, 4.023, 18.823], [0.611, 7.93, 19.831], [3.718, 5.413, 20.217], [1.952, 1.309, 21.935], [9.28, 9.892, 16.825], [5.633, 0.042, 18.101], [1.262, 6.255, 17.611], [5.456, 4.03, 22.135], [7.298, 5.045, 20.444], [8.957, 4.034, 22.138], [5.067, 7.023, 19.863], [10.295, 2.625, 19.909], [3.706, 1.263, 23.889], [0.205, 6.515, 23.9], [3.708, 10.395, 22.418], [8.164, 8.296, 16.609], [7.206, 6.514, 23.894], [1.957, 4.034, 22.133], [3.958, 2.624, 19.883], [7.595, 2.436, 19.369], [5.659, 5.61, 18.557], [7.532, 2.477, 17.084], [0.209, 3.704, 23.948], [3.181, 7.822, 19.542], [5.456, 7.809, 23.525], [0.205, 10.397, 22.419], [4.286, 4.118, 18.508], [7.205, 3.704, 23.95], [0.103, 5.253, 20.348], [0.205, 8.957, 23.948], [8.954, 1.31, 21.938], [8.924, 3.884, 17.689], [7.266, 6.948, 17.72], [2.045, 2.819, 16.234], [8.987, 9.449, 18.904], [8.853, 4.199, 19.681], [9.087, 7.776, 20.057], [8.955, 7.81, 23.526], [8.957, 6.561, 21.941], [3.707, 6.514, 23.897], [5.455, 2.558, 23.524], [5.454, 1.309, 21.938], [0.206, 1.264, 23.891], [1.762, 6.186, 19.578], [7.204, 8.955, 23.949], [0.401, 0.062, 20.344], [5.454, 6.557, 21.941], [0.7, 9.297, 17.279], [8.956, 2.558, 23.524], [1.955, 7.811, 23.529], [1.897, 1.013, 18.512], [5.254, 7.856, 17.749], [0.206, 5.149, 22.426], [5.457, 9.28, 22.133], [3.707, 5.147, 22.424], [7.207, 1.262, 23.896], [8.984, 0.893, 19.743], [7.206, 5.146, 22.423], [1.955, 6.561, 21.944], [1.956, 2.558, 23.521], [7.207, 10.396, 22.422], [3.706, 3.704, 23.949], [7.15, 0.153, 20.4], [10.214, 8.434, 14.086], [0.564, 10.179, 13.387], [8.468, 7.883, 12.833], [7.674, 3.632, 15.39], [8.912, 6.345, 18.697], [0.739, 7.13, 15.61], [0.527, 4.254, 16.997], [3.092, 4.103, 15.062], [2.53, 0.25, 14.256], [7.782, 5.711, 13.536], [3.839, 0.97, 12.017], [1.509, 5.077, 14.998], [6.981, 7.752, 19.702], [0.002, 0.234, 15.166], [4.704, 6.782, 15.458], [3.27, 9.575, 17.354], [2.757, 7.54, 14.372], [1.885, 0.613, 16.358], [6.433, 4.498, 11.913], [4.361, 5.186, 14.109], [7.152, 9.195, 13.815]]}, "structure_after_r2SCAN": {"cell_angstrom": [10.5, 10.5, 29.0], "elements": "Si O O O O Si Si O O O Si O Si O O Si Si O Si Si O O O O O O O Si O O Si O O O O O O O Si O Si Si O O Si O Si O O O O Si O O O O Si O O O Si O O Si O O Si O O Si Si Si O O O O Hf O O Hf Hf O O O O O Hf O O O O O Hf O O O Hf O O O O O O Hf O O Hf Hf Hf O O O O O Hf O O Hf Hf Hf O O Hf O O Hf O O O O Hf Hf O O Hf O Hf O Hf Hf O Hf Hf O O O Ta Dy O O Dy Dy Ta O O O O O O Dy O O Dy Dy O O", "tags": "1111101001001000110101010100110100111100100110101001001000011110010110111121112112111211121211222122111121221212211111122222212121221122221222221111111111111111111111", "positions_angstrom": [[8.241, 5.091, 14.836], [9.869, 9.604, 11.849], [4.103, 4.886, 16.357], [1.897, 9.048, 12.377], [9.694, 5.599, 15.398], [1.683, 9.349, 5.773], [9.158, 6.991, 9.415], [3.358, 4.165, 8.369], [4.925, 0.256, 5.531], [8.77, 8.494, 9.949], [9.61, 0.079, 5.957], [5.833, 0.377, 7.997], [3.684, 2.26, 11.023], [0.012, 7.313, 8.649], [5.95, 8.423, 5.201], [5.747, 9.278, 8.267], [8.59, 2.184, 9.862], [4.728, 3.408, 11.3], [7.364, 8.308, 6.045], [3.958, 0.932, 13.424], [2.105, 6.207, 7.616], [1.462, 6.544, 12.247], [8.967, 1.576, 5.779], [10.178, 2.556, 10.14], [4.511, 8.769, 7.322], [5.41, 8.65, 9.732], [7.072, 8.589, 7.629], [4.584, 9.181, 5.728], [8.565, 0.566, 10.165], [4.017, 7.612, 11.838], [1.116, 0.447, 8.078], [3.681, 1.732, 9.506], [8.209, 4.13, 6.47], [3.106, 8.949, 5.05], [0.438, 1.453, 12.475], [6.194, 6.426, 10.961], [7.681, 3.12, 10.767], [5.444, 0.563, 13.915], [8.014, 2.541, 6.701], [8.266, 6.064, 8.37], [9.673, 9.912, 10.247], [0.682, 6.831, 7.245], [0.907, 7.991, 6.166], [2.167, 2.839, 11.184], [6.52, 10.062, 14.598], [1.533, 2.036, 8.063], [0.597, 2.715, 11.461], [8.243, 2.182, 8.273], [1.444, 5.249, 9.956], [2.145, 10.183, 7.085], [6.48, 2.259, 6.294], [2.637, 7.645, 12.671], [10.131, 0.107, 7.515], [10.202, 5.732, 6.589], [5.47, 9.133, 15.51], [7.892, 6.78, 5.876], [8.597, 5.654, 6.82], [3.987, 2.076, 7.103], [8.492, 9.428, 5.638], [9.644, 6.278, 10.853], [5.068, 9.248, 17.11], [3.845, 6.424, 9.57], [0.214, 4.196, 12.075], [5.31, 1.259, 6.735], [0.48, 10.253, 5.079], [6.998, 5.817, 15.7], [3.064, 2.584, 8.301], [0.671, 10.28, 9.591], [7.59, 0.408, 15.508], [2.675, 5.5, 8.936], [4.903, 7.267, 10.491], [0.603, 5.555, 11.294], [5.911, 2.625, 17.463], [3.786, 2.492, 13.778], [2.26, 9.13, 21.814], [9.353, 1.041, 17.329], [5.906, 1.174, 19.392], [3.986, 10.281, 20.007], [9.258, 9.13, 21.812], [2.115, 2.213, 19.684], [2.372, 9.383, 19.151], [4.01, 8.804, 23.626], [2.347, 3.903, 18.512], [0.943, 7.778, 19.544], [4.027, 5.226, 19.912], [2.255, 1.157, 21.612], [9.453, 9.72, 16.403], [5.856, -0.088, 17.856], [1.526, 6.116, 17.334], [5.759, 3.878, 21.812], [7.589, 4.872, 20.114], [9.26, 3.882, 21.815], [5.393, 6.843, 19.569], [10.576, 2.462, 19.573], [4.008, 1.111, 23.566], [0.508, 6.363, 23.577], [4.01, 10.243, 22.096], [8.246, 8.17, 16.291], [7.509, 6.362, 23.572], [2.26, 3.882, 21.81], [4.266, 2.452, 19.55], [7.825, 2.242, 19.066], [5.946, 5.443, 18.245], [7.808, 2.323, 16.724], [0.511, 3.552, 23.625], [3.52, 7.639, 19.313], [5.758, 7.658, 23.202], [0.508, 10.245, 22.096], [4.557, 3.981, 18.187], [7.507, 3.552, 23.627], [0.42, 5.081, 20.028], [0.508, 8.806, 23.625], [9.256, 1.158, 21.615], [9.176, 3.721, 17.385], [7.556, 6.762, 17.44], [2.383, 2.716, 16.023], [9.3, 9.279, 18.517], [9.164, 4.064, 19.372], [9.418, 7.666, 19.723], [9.258, 7.658, 23.203], [9.26, 6.409, 21.618], [4.01, 6.362, 23.574], [5.758, 2.406, 23.202], [5.756, 1.157, 21.616], [0.508, 1.112, 23.568], [2.07, 6.051, 19.277], [7.507, 8.803, 23.626], [0.627, -0.156, 20.061], [5.756, 6.405, 21.618], [0.838, 9.044, 16.679], [9.259, 2.407, 23.201], [2.258, 7.659, 23.206], [2.122, 0.86, 18.321], [5.508, 7.713, 17.478], [0.509, 4.997, 22.103], [5.76, 9.128, 21.81], [4.01, 4.996, 22.101], [7.509, 1.111, 23.573], [9.308, 0.702, 19.389], [7.509, 4.994, 22.1], [2.257, 6.409, 21.621], [2.259, 2.407, 23.198], [7.51, 10.245, 22.099], [4.008, 3.553, 23.626], [7.484, -0.028, 20.072], [10.231, 8.541, 14.093], [0.662, 10.207, 13.254], [8.634, 7.808, 12.717], [7.958, 3.489, 15.057], [9.24, 6.205, 18.39], [0.95, 7.116, 15.435], [0.785, 4.156, 16.675], [3.34, 4.015, 14.799], [2.682, 0.171, 14.105], [7.983, 5.663, 13.323], [3.863, 0.856, 11.831], [1.749, 4.942, 14.739], [7.296, 7.586, 19.39], [0.161, 0.397, 14.971], [4.972, 6.69, 15.199], [3.463, 9.423, 17.231], [2.924, 7.46, 14.27], [2.053, 0.466, 16.192], [6.431, 4.476, 11.894], [4.658, 5.081, 13.822], [7.167, 9.024, 13.562]]}, "notes_on_the_results": {"known_limit": "Where our DFT code holds a lanthanide's 4f shell in the core, it uses pslibrary's PAW files with an added f projector. That projector was set by agreement with VASP, so a repeat in VASP isn't wholly independent. "}, "run_times": ["melt and quench of 2 cells with the learned potential PET-MAD, 64 runs (166 atoms): 2,088 to 6,981 s each on 4 vCPUs (AMD EPYC, Intel Xeon).", "r²SCAN relaxation in our DFT code, 127 runs (166 atoms): 126 to 1,321 s each on 16 vCPUs (AMD EPYC, Intel Xeon).", "HSE06 single point in our DFT code, 4 runs (166 atoms): 553 to 970 s each on 16 vCPUs (AMD EPYC, Intel Xeon)."]}